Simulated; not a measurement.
{"formula": "Ba4Zr3O10", "space_group": "I4/mmm", "property": "relaxed structure and formation energy", "method": {"name": "r²SCAN", "program": "dft", "known_error": "On oxides and halides in our tests, it missed measured formation enthalpies by 0.07 eV per atom and volumes by 1% on average. Its competing phases and elements may have used any of our builds. Put on one zero, their energies agreed within 0.13 meV per atom in nine of ten, but about one magnetic run in fifty ended in another state."}, "notes": ["A learned potential took the relaxation's first steps, and DFT finished it. No distortion of lower symmetry was looked for, except any that an order of spins or orbitals brings, so the crystal may be unstable against one.", "The hull is built from a list of measured and predicted phases of these elements, in the same method. Most of those were relaxed by a learned potential and then loosely by DFT, which in a few left the potential's cell as it was.", "In our tests the cohesive energies of 22 transition metals missed by 0.4 eV per atom on average, and a compound carries its elements' errors in proportion.", "A label such as Ba1 counts that element's sites, in the structure's order.", "The formation energy is relative to bcc Ba, ω-Zr (lower in r²SCAN than its usual form) and O₂ molecules.", "Our list of phases has no other structure of this formula, so none was compared.", "The gap in r²SCAN is typically 20 to 30% too narrow, by our tests."], "structure": {"cell": {"a": 4.204, "c": 30.258}, "sites": [["Ba", "4e", 0, 0, 0.2963], ["Ba", "4e", 0, 0, 0.4311], ["Zr", "2a", 0, 0, 0], ["Zr", "4e", 0, 0, 0.1399], ["O", "4c", 0, 0.5, 0], ["O", "4e", 0, 0, 0.0695], ["O", "4e", 0, 0, 0.2089], ["O", "8g", 0, 0.5, 0.139]], "relaxed_in": "r²SCAN", "before_relaxation": {"source": "a calculated one from the Alexandria database", "space_group": "I4/mmm", "cell": {"a": 4.256, "c": 30.602}, "sites": [["Ba", "4e", 0, 0, 0.2964], ["Ba", "4e", 0, 0, 0.431], ["Zr", "2a", 0, 0, 0], ["Zr", "4e", 0, 0, 0.1401], ["O", "4c", 0, 0.5, 0], ["O", "4e", 0, 0, 0.0695], ["O", "4e", 0, 0, 0.209], ["O", "8g", 0, 0.5, 0.139]]}}, "values": {"formation_energy_eV_per_atom": -3.509, "energy_above_hull_meV_per_atom": 0, "cohesive_energy_eV_per_atom": 6.66, "band_gap_eV": 3.72, "gap_is_direct": false, "least_direct_gap_eV": 3.87, "density_g_per_cm3": 6.1, "volume_Å3_per_atom": 15.73, "magnetic_order": "none", "dimensions_of_bonding": 3, "is_polar": false, "nearest_neighbours_Å": {"Zr–O": 2.09, "Ba–O": 2.64}, "neighbours": {"Ba1": "9 O (1 at 2.64, 4 at 2.87 and 4 at 2.98 Å)", "Ba2": "12 O (4 at 2.96, 4 at 2.97 and 4 at 2.99 Å) [BaO₁₂ cuboctahedron]", "Zr1 and Zr2": "6 O at 2.09 to 2.13 Å [ZrO₆ octahedron]", "O1, O2 and O4": "2 Zr at 2.10 to 2.13 Å (179 to 180° apart) and 4 Ba at 2.87 to 2.99 Å", "O3": "1 Zr at 2.09 Å and 5 Ba (1 at 2.64 and 4 at 2.98 Å)"}, "shortest_distances_of_other_pairs_Å": {"Ba–Zr": 3.55}, "lowest_mixture_of_other_formulas": [{"formula": "Ba3Zr2O7", "space_group": "I4/mmm", "share_of_atoms": 0.706, "formation_energy_eV_per_atom": -3.473, "structure_is_from": "the Materials Project"}, {"formula": "BaZrO3", "space_group": "Pm-3m", "share_of_atoms": 0.294, "formation_energy_eV_per_atom": -3.596, "structure_is_from": "the Materials Project"}], "energy_above_that_mixture_meV_per_atom": 0}, "notes_on_the_results": {"notes": ["Through its 9 O, Ba1 shares faces with 5 Ba and 4 Zr, edges with 4 Ba, and corners with 8 Ba and 1 Zr. Through its 12 O, Ba2 shares faces with 6 Ba and 8 Zr, and corners with 12 Ba. Through its 6 O, Zr1 shares faces with 8 Ba, and corners with 6 Zr (Zr–O–Zr 180°). Through its 6 O, Zr2 shares faces with 8 Ba, and corners with 1 Ba and 5 Zr (Zr–O–Zr 179 to 180°).", "The relaxed crystal is itself among the listed phases, one from Alexandria.", "No moments survive from a start with parallel spins.", "The band gap is indirect, from the zone-boundary point k = (0.5, 0.5, 0) to Γ. The least direct gap lies at Γ. Here k is in the reciprocal axes of the conventional cell."]}, "run_times": {"relaxation_and_ground_state": ["The learned potential PET-MAD, first guess at the structure, which DFT may not use (17 atoms): 12 s on 4 vCPUs (Intel Xeon).", "r²SCAN single point, 2 runs (17 atoms): 14 s (49 k-points, spin-polarised) and 18 s (243 k-points) on 4 vCPUs (Intel Xeon).", "r²SCAN relaxation (17 atoms, 49 k-points, 5 steps): 46 s on 4 vCPUs (AMD EPYC 7571).", "r²SCAN single point with band energies, 2 runs (17 atoms, 49 k-points): 10 s (bands at 11 k-points) and 13 s (bands at 34 k-points) on 4 vCPUs (Intel Xeon).", "Together these used 7.5 vCPU-minutes."]}}